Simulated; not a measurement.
{"formula": "LaCo2As2", "space_group": "P4/nmm", "property": "magnetocrystalline anisotropy and orbital moments", "method": {"name": "r²SCAN with spin–orbit coupling, in the projected form, by second variation, summed by tetrahedra", "program": "dft", "known_error": "On 20 ferromagnetic metals in our tests, given their measured structures and orders, it had the measured easy direction for 16 and the anisotropy constant within a factor of two for 10, but another order can reverse its sign. r²SCAN has no unique form for spins that can tilt. On 60 random magnets with small cells, in the DFT code but with smearing, older PAW data and coarser k-meshes, the spin–orbit part in its multicollinear form, which we trust less, differed from the projected form's by a median of 21%, and had the other sign for 6. In the projected form, second variation came within 10% of self-consistent runs for 56 of the 58 of those that had both."}, "notes": ["The anisotropy is for 0 K, and includes the dipolar energy. We haven't tested the orbital moments against measurements.", "An element's sites are numbered as they come in the structure.", "The remaining notes are on the crystal's structure and ground state.", "r²SCAN puts the magnetic metals Cr, Fe and Co too low in energy beside many of their compounds, so one that has been made can seem unstable, most of all where that element is among its competing phases.", "r²SCAN can give a metal moments that are too large, or that the real one lacks, and can choose the wrong order."], "caution": "The crystal's structure or ground state is in some doubt; see the notes after the results.", "structure": {"origin_choice": 2, "cell": {"a": 4.212, "c": 9.411}, "sites": [["La", "2c", 0.25, 0.25, 0.2511], ["Co", "2a", 0.75, 0.25, 0], ["Co", "2c", 0.25, 0.25, 0.6111], ["As", "2b", 0.75, 0.25, 0.5], ["As", "2c", 0.25, 0.25, 0.8705]], "relaxed_in": "r²SCAN", "starting_structure": "a calculated one from the Open Quantum Materials Database"}, "values": {"anisotropy_constant_MJ_per_m3": -0.65, "anisotropy_energy_meV_per_magnetic_atom": -0.34, "easy_plane_at_right_angles_to": "c", "direction_is_clear_of_the_k_point_error": true, "spin_magnetisation_T": 0.14, "orbital_moments_μB": {"spins along c": {"La": -0.004, "Co1": 0.06, "Co2": 0.003}, "spins along a": {"La": -0.007, "Co1": 0.062, "Co2": 0.006}}}, "measured": ["Measured on La(CoAs)2 (I4/mmm): net moment 0.176 μB/atom (with 1.98 Co atoms per formula unit, at 10 K, from the magnetisation in a field, on a polycrystal).", "Measured on La(CoAs)2 (I4/mmm): saturation moment per atom 0.2 μB (single crystal, 2 K, magnetization against field)."], "ground_state": {"method": "r²SCAN", "program": "dft", "energy_above_hull_meV_per_atom": 85, "magnetic_order": "ferromagnetic", "kind_of_order_is_decided_in_this_method": false}, "notes_on_the_results": {"notes": ["Spin–orbit coupling is added to the collinear state by second variation. In r²SCAN the spin moments within atomic spheres are Co1 1.14, Co2 −0.10 μB.", "The spins lie in the plane at right angles to c. Along c they cost 0.340 meV per magnetic atom more, so K = −0.65 MJ/m³, to within about 0.02 from the k-points and how they are summed.", "In meV per magnetic atom, the energy along a less that along c is made of −0.326 from spin–orbit coupling in second variation with smearing, −0.003 from removing the smearing and −0.011 from the dipolar fields between the atoms (without a sample's shape). Half the change in each element's spin–orbit energy is La −0.043, Co −0.383, As +0.110. That splits what two elements cause together equally between them, and would add up to the first part if second order were exact.", "Orbital moments are means over a site's atoms, projected on orthogonalised (Löwdin) atomic orbitals, in second variation, and positive where parallel to the atom's spin.", "The anisotropy field 2|K|/M would be 11.9 T, but no field, magnetic hardness or energy product is given as a value where μ₀M is under 0.2 T.", "The dipolar part is summed over the spin density of the run without spin–orbit coupling. It leaves out each atom's field on itself, taking an atom to be all the points that lie nearest to it. With touching spheres as the atoms, it would be −0.010 meV per magnetic atom, in place of −0.011.", "In its projected form, r²SCAN sees the spin density only along the direction that is being tested, so a tilt of the spins away from that direction has no exchange field.", "The finest k-mesh has 2,592 points. The directions' energies are summed on it by tetrahedra, which have no smearing but converge more slowly with the k-mesh. The density, the spin and orbital moments and the elements' shares have a Gaussian smearing of 0.1 eV. The PAW data and the cutoff, of 561 eV, are the defaults of the DFT code.", "The remaining notes are on the crystal's structure and ground state.", "Another structure of this formula, one from the Materials Project in space group I4/mmm, lies 26 meV per atom below the crystal.", "The magnetic order is undecided, since the lowest states are too close to rank with confidence."]}, "run_times": {"this_property": ["r²SCAN single point (10 atoms, 324 k-points, spin-polarised): 31 s on 4 vCPUs (Intel Xeon).", "NumPy and SciPy, dipolar sum over the spin density: 7 s on 4 vCPUs (Intel Xeon).", "r²SCAN single point with force-theorem magnetic anisotropy, continued from the converged state (10 atoms, 324 k-points, 2,592-point k-mesh for the non-self-consistent bands, spin-polarised): 5.4 min on 4 vCPUs (Intel Xeon).", "Together these used 24 vCPU-minutes."]}}